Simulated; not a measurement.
{"material": "amorphous SiO₂/largely crystalline HfO₂ with an oxide layer of 75% Nd and 25% Sm", "family": "dipole layers between amorphous silica and largely crystalline hafnia", "design": {"dopant": "Sm", "codopant": "Nd", "share": 75}, "added_cations_1e14_per_cm2": {"Nd": 5.44, "Sm": 1.81}, "method": "Learned potentials made this structure. NEP89 quenched the two films, and PET-MAD relaxed them, and then, with every mass set to 25 u, melted the middle of the stack at 5000 K, held it at 3200 K for 4.5 ps, cooled it to 1400 K in 9 ps and then to 100 K, and relaxed it. r²SCAN in our DFT code at 500 eV (PAW, Γ point, dipole correction) then relaxed it for up to 12 steps, towards 0.12 eV/Å. Atoms tagged 0 stayed where the potentials put them, and those tagged 2 moved as one body. The undoped stacks' and crystalline oxides' values were calculated beforehand in our DFT code, with the same PAW files. A threshold shift is the vacuum step of a blank, which is the same stack with a layer of HfO₂, less this stack's. The learned potential is poor for open 4f shells, so it melted La in place of Nd, and only the DFT relaxation tells the two apart. There Nd is trivalent, with its 4f electrons held in the core, so their levels are left out of the gap. The learned potential is poor for open 4f shells, so it melted Y in place of Sm, and only the DFT relaxation tells the two apart. There Sm is trivalent, with its 4f electrons held in the core, so their levels are left out of the gap.", "check_against_measurements": "This method missed its check: for six elements, differences between mean shifts were 0.32 V off, where 0.25 was allowed and predicting no change gives 0.44. That supports a large change's direction, and not its size. The other quantities are unchecked. No measured shift was compared for Nd. No measured shift was compared for Sm.", "limits": "There is no silicon channel, gate metal or fixed charge, and the layer was put at the interface by hand. The potentials have no explicit long-range electrostatics. PET-MAD's energies favour large dipoles more than r²SCAN's do, so it probably exaggerates differences between layers. The slab's free faces can set its gap. The melt's height is fixed by an assumed volume for each oxide, which the added thickness mostly repeats.", "note": "This is one small glass. Its step scatters from glass to glass by 0.6 to 1.2 V, depending on the layer, so only the mean of many is a prediction. A state's shares are as our DFT code divides it among the atoms, and another division would give other shares.", "caution": "Some of these results are doubtful; see the notes after them.", "zero_of_the_shifts": "The blank only adds HfO₂ to HfO₂, which should shift nothing, yet its vacuum step lies 0.26 ± 0.05 V from that of the stack with no layer, for an unknown cause. So the zero of these shifts is unsure by about that much, and those from the blank were mostly more negative than the measured ones.", "threshold_shift_of_all_cells_V": {"mean": -0.48, "standard_error": 0.07, "cells": 128, "mean_from_the_stack_with_no_layer": -0.215}, "r2SCAN": {"vacuum_step_hafnia_less_silica_eV": -0.22, "slab_gap_eV": 4.37, "highest_filled_state_shares": {"O": 0.95, "Si": 0.0, "Hf": 0.04, "Sm": 0.0, "Nd": 0.0}, "lowest_empty_state_shares": {"O": 0.65, "Si": 0.15, "Hf": 0.05, "Sm": 0.04, "Nd": 0.1}, "threshold_shift_V": -1.198, "largest_force_left_eV_per_angstrom": 0.096, "dopants": {"Nd": {"effective_coordination_number": 5.8, "oxygen_bond_angstrom": 2.402, "share_of_its_oxygens_on_Si": 0.58, "share_of_its_oxygens_on_Hf": 0.42}, "Sm": {"effective_coordination_number": 5.43, "oxygen_bond_angstrom": 2.346, "share_of_its_oxygens_on_Si": 0.91, "share_of_its_oxygens_on_Hf": 0.0}}, "Si_O_Si_bridges": 40, "oxygens_on_one_Si": 16, "O_O_bonds": 0}, "structure_from_the_learned_potentials": {"cell_angstrom": [10.5, 10.5, 30.0], "elements": "O O O O O O Si O O O O O Si Si O O Si O O Si O O Si Si O O O Si O Si Si O O O O O Si O O O Si O O Si Si Si O Si Si Si Si Si O O Si Si O O O O O Si O O Si O O O O O O O Hf O Hf Hf O Hf Hf Hf O Hf O O O O O O O Hf Hf O Hf Hf O O O O Hf O O O Hf O O O O Hf O O O O O Hf O O O Hf Hf Hf O Hf O O O Hf Hf O O O O O O O O O O Hf Hf O O O Hf O O O Sm O O O O Nd O O O Nd Nd O Sm Nd Nd Nd O O", "tags": "11011101000011110100001111110101011001101010001011111001111110011000000121112121222212212121211121221121211211122111211112222122112212222121112211111111111111111111", "positions_angstrom": [[7.664, 5.784, 12.57], [0.983, 8.821, 11.954], [5.738, 10.232, 6.522], [10.129, 4.772, 13.276], [0.556, 4.632, 15.702], [4.648, 2.055, 10.203], [6.43, 6.566, 7.75], [8.114, 3.041, 14.954], [1.25, 0.537, 7.635], [0.655, 1.933, 5.515], [3.642, 8.702, 6.96], [6.142, 5.999, 9.272], [4.186, 3.149, 13.868], [4.834, 6.319, 10.148], [10.06, 1.323, 9.311], [2.202, 6.442, 11.849], [0.728, 7.141, 8.151], [2.19, 1.905, 9.7], [9.621, 7.134, 5.605], [8.644, 1.46, 8.489], [10.139, 5.967, 7.909], [3.02, 0.403, 5.842], [4.705, 3.499, 10.932], [7.177, 2.138, 13.989], [4.178, 7.384, 18.542], [7.713, 2.174, 12.412], [9.869, 9.148, 15.443], [10.47, 5.648, 14.64], [0.461, 9.756, 5.409], [4.618, 7.204, 16.942], [0.999, 1.764, 8.672], [4.09, 4.868, 10.301], [2.16, 6.698, 7.499], [0.973, 7.432, 9.697], [6.268, 3.821, 11.122], [4.944, 6.432, 7.036], [1.363, 0.512, 6.019], [7.76, 2.305, 9.591], [6.843, 0.642, 14.464], [7.773, 0.113, 8.263], [3.517, 0.967, 9.817], [8.379, 9.39, 6.093], [9.953, 6.735, 11.676], [7.14, 9.61, 7.15], [4.124, 10.233, 6.9], [3.674, 7.267, 7.671], [5.79, 3.101, 14.121], [10.28, 2.947, 6.5], [1.0, 7.273, 11.275], [6.51, 6.967, 12.754], [2.055, 1.022, 14.794], [7.692, 3.052, 11.026], [8.912, 4.156, 11.028], [0.056, 8.493, 7.556], [9.87, 8.713, 6.103], [2.321, 9.797, 12.318], [1.22, 2.091, 15.612], [9.065, 6.473, 14.856], [3.882, 3.253, 12.301], [3.489, 7.658, 15.84], [8.548, 5.007, 17.141], [9.252, 5.818, 6.552], [8.962, 2.128, 7.038], [5.375, 6.968, 11.536], [9.162, 5.324, 12.108], [9.746, 4.379, 5.909], [3.961, 7.389, 9.266], [6.796, 8.162, 7.813], [7.65, 5.815, 6.958], [4.055, 0.388, 8.393], [0.745, 3.134, 7.815], [3.092, 10.386, 10.978], [5.223, 6.702, 23.06], [8.698, 4.208, 20.574], [5.1, 0.528, 18.963], [8.64, 5.585, 19.067], [5.222, 2.818, 24.534], [7.089, 8.326, 20.378], [3.472, 4.114, 24.164], [1.719, 0.446, 19.385], [1.723, 2.819, 24.536], [6.974, 9.366, 24.161], [10.473, 0.336, 22.775], [6.972, 2.865, 22.579], [7.393, 9.503, 18.696], [5.225, 8.071, 24.531], [5.222, 0.011, 24.586], [3.394, 4.652, 19.007], [3.47, 2.864, 22.579], [1.504, 5.665, 19.281], [3.473, 9.365, 24.161], [8.824, 9.507, 20.721], [6.97, 4.115, 24.164], [10.442, 3.096, 20.503], [5.93, 7.999, 16.408], [1.651, 4.216, 20.778], [3.473, 0.337, 22.772], [6.935, 1.557, 19.107], [8.72, 6.701, 23.062], [10.476, 8.115, 22.575], [0.162, 9.672, 18.769], [8.758, 1.724, 20.925], [10.473, 9.362, 24.163], [1.745, 1.712, 20.959], [3.474, 5.587, 22.774], [1.861, 7.015, 20.75], [5.101, 1.732, 20.873], [1.722, 6.701, 23.059], [0.061, 1.744, 18.976], [0.03, 4.349, 18.797], [3.293, 9.794, 18.815], [8.723, 8.07, 24.532], [8.722, 0.012, 24.591], [6.896, 3.03, 20.479], [1.012, 6.908, 14.396], [5.389, 0.253, 17.03], [10.473, 2.862, 22.582], [8.753, 0.475, 19.237], [10.465, 8.352, 20.451], [3.45, 3.143, 20.504], [8.788, 0.861, 17.236], [5.224, 1.452, 23.061], [3.474, 8.114, 22.577], [1.722, 5.26, 24.587], [5.222, 5.261, 24.588], [5.287, 5.619, 19.283], [1.722, 1.451, 23.063], [8.724, 2.82, 24.536], [3.358, 8.905, 13.165], [5.178, 4.244, 20.797], [8.719, 5.26, 24.59], [6.971, 5.587, 22.774], [5.163, 6.98, 20.891], [6.976, 8.115, 22.576], [1.722, 8.069, 24.53], [6.975, 0.339, 22.773], [1.723, 0.01, 24.589], [3.582, 8.424, 20.385], [10.472, 4.115, 24.165], [1.755, 9.5, 20.794], [7.0, 6.85, 18.984], [8.742, 6.968, 20.905], [8.724, 1.452, 23.064], [10.47, 5.587, 22.776], [3.552, 4.46, 14.564], [7.357, 8.295, 13.094], [3.277, 6.672, 13.696], [1.676, 0.487, 13.263], [2.404, 10.222, 15.686], [3.376, 1.864, 18.848], [6.805, 4.333, 18.908], [7.702, 9.668, 16.369], [5.559, 6.495, 13.976], [5.321, 9.517, 20.388], [1.949, 6.122, 17.397], [4.694, 9.849, 15.097], [2.672, 4.089, 16.678], [10.349, 6.975, 18.916], [9.525, 8.274, 13.591], [7.014, 5.226, 15.547], [9.708, 2.899, 16.734], [1.167, 8.293, 16.657], [4.991, 5.593, 16.991], [3.572, 1.764, 14.522]]}, "structure_after_r2SCAN": {"cell_angstrom": [10.5, 10.5, 30.0], "elements": "O O O O O O Si O O O O O Si Si O O Si O O Si O O Si Si O O O Si O Si Si O O O O O Si O O O Si O O Si Si Si O Si Si Si Si Si O O Si Si O O O O O Si O O Si O O O O O O O Hf O Hf Hf O Hf Hf Hf O Hf O O O O O O O Hf Hf O Hf Hf O O O O Hf O O O Hf O O O O Hf O O O O O Hf O O O Hf Hf Hf O Hf O O O Hf Hf O O O O O O O O O O Hf Hf O O O Hf O O O Sm O O O O Nd O O O Nd Nd O Sm Nd Nd Nd O O", "tags": "11011101000011110100001111110101011001101010001011111001111110011000000121112121222212212121211121221121211211122111211112222122112212222121112211111111111111111111", "positions_angstrom": [[7.785, 5.841, 12.439], [1.145, 8.915, 11.915], [5.738, 10.232, 6.522], [10.288, 4.837, 13.161], [0.753, 4.738, 15.572], [4.696, 2.142, 10.087], [6.43, 6.566, 7.75], [8.304, 3.106, 14.917], [1.25, 0.537, 7.635], [0.655, 1.933, 5.515], [3.642, 8.702, 6.96], [6.142, 5.999, 9.272], [4.364, 3.156, 13.862], [4.841, 6.337, 10.166], [10.064, 1.304, 9.302], [2.363, 6.546, 11.751], [0.728, 7.141, 8.151], [2.201, 1.921, 9.68], [9.621, 7.134, 5.605], [8.644, 1.46, 8.489], [10.139, 5.967, 7.909], [3.02, 0.403, 5.842], [4.796, 3.521, 10.918], [7.363, 2.199, 13.951], [4.427, 7.521, 18.449], [7.895, 2.249, 12.374], [9.917, 9.151, 15.496], [10.61, 5.74, 14.525], [0.461, 9.756, 5.409], [4.853, 7.377, 16.845], [0.999, 1.764, 8.672], [4.126, 4.878, 10.33], [2.16, 6.698, 7.499], [1.037, 7.536, 9.656], [6.354, 3.85, 11.11], [4.944, 6.432, 7.036], [1.363, 0.512, 6.019], [7.798, 2.346, 9.568], [7.038, 0.688, 14.391], [7.773, 0.113, 8.263], [3.561, 1.034, 9.799], [8.379, 9.39, 6.093], [10.091, 6.812, 11.602], [7.14, 9.61, 7.15], [4.124, 10.233, 6.9], [3.674, 7.267, 7.671], [5.972, 3.145, 14.083], [10.28, 2.947, 6.5], [1.132, 7.366, 11.233], [6.647, 7.022, 12.682], [2.2, 1.106, 14.82], [7.8, 3.124, 10.994], [9.019, 4.226, 10.934], [0.056, 8.493, 7.556], [9.87, 8.713, 6.103], [2.454, 9.901, 12.34], [1.423, 2.228, 15.63], [9.161, 6.496, 14.701], [4.021, 3.191, 12.298], [3.68, 7.841, 15.793], [8.812, 5.14, 17.026], [9.252, 5.818, 6.552], [8.962, 2.128, 7.038], [5.398, 6.978, 11.554], [9.299, 5.401, 12.017], [9.746, 4.379, 5.909], [3.961, 7.389, 9.266], [6.796, 8.162, 7.813], [7.65, 5.815, 6.958], [4.055, 0.388, 8.393], [0.745, 3.134, 7.815], [3.204, 10.491, 10.998], [5.54, 6.878, 22.933], [9.026, 4.374, 20.407], [5.408, 0.701, 18.878], [8.932, 5.752, 18.917], [5.539, 2.994, 24.406], [7.394, 8.485, 20.265], [3.789, 4.29, 24.036], [2.033, 0.594, 19.239], [2.04, 2.994, 24.409], [7.291, 9.541, 24.034], [10.79, 0.511, 22.648], [7.289, 3.04, 22.452], [7.64, 9.696, 18.605], [5.542, 8.246, 24.404], [5.539, 0.186, 24.458], [3.686, 4.787, 18.848], [3.788, 3.039, 22.451], [1.818, 5.82, 19.15], [3.79, 9.54, 24.034], [9.155, 9.67, 20.572], [7.287, 4.29, 24.036], [10.765, 3.245, 20.365], [6.081, 8.303, 16.322], [1.955, 4.397, 20.659], [3.79, 0.512, 22.644], [7.249, 1.745, 19.014], [9.038, 6.876, 22.934], [10.793, 8.291, 22.448], [0.528, 9.776, 18.595], [9.08, 1.899, 20.801], [10.79, 9.538, 24.035], [2.052, 1.877, 20.817], [3.791, 5.763, 22.647], [2.161, 7.185, 20.614], [5.396, 1.906, 20.738], [2.039, 6.876, 22.932], [0.357, 1.883, 18.839], [0.382, 4.467, 18.621], [3.64, 9.962, 18.731], [9.04, 8.245, 24.405], [9.039, 0.187, 24.463], [7.203, 3.219, 20.36], [1.114, 7.036, 14.315], [5.654, 0.537, 16.938], [10.79, 3.038, 22.454], [9.04, 0.651, 19.115], [10.786, 8.511, 20.317], [3.744, 3.304, 20.373], [9.051, 1.049, 17.138], [5.541, 1.627, 22.933], [3.791, 8.289, 22.449], [2.039, 5.436, 24.459], [5.539, 5.436, 24.461], [5.575, 5.779, 19.164], [2.039, 1.626, 22.936], [9.041, 2.996, 24.409], [3.528, 9.061, 13.183], [5.462, 4.417, 20.678], [9.036, 5.436, 24.462], [7.288, 5.762, 22.646], [5.481, 7.144, 20.768], [7.293, 8.291, 22.448], [2.039, 8.245, 24.403], [7.292, 0.514, 22.646], [2.041, 0.186, 24.461], [3.897, 8.595, 20.28], [10.789, 4.29, 24.038], [2.051, 9.683, 20.675], [7.301, 7.022, 18.861], [9.065, 7.136, 20.769], [9.042, 1.628, 22.937], [10.787, 5.762, 22.648], [3.756, 4.473, 14.559], [7.456, 8.384, 12.879], [3.472, 6.756, 13.667], [1.768, 0.565, 13.301], [2.515, 10.31, 15.727], [3.656, 2.036, 18.705], [7.09, 4.505, 18.793], [7.851, 9.911, 16.321], [5.808, 6.557, 13.982], [5.635, 9.677, 20.308], [2.207, 6.237, 17.24], [4.795, 9.979, 15.147], [2.823, 4.173, 16.615], [10.66, 7.127, 18.759], [9.633, 8.463, 13.499], [7.235, 5.239, 15.433], [9.938, 3.073, 16.671], [1.287, 8.366, 16.609], [5.321, 5.794, 16.859], [3.746, 1.776, 14.525]]}, "notes_on_the_results": {"known_limit": "Where our DFT code holds a lanthanide's 4f shell in the core, it uses pslibrary's PAW files with an added f projector. That projector was set by agreement with VASP, so a repeat in VASP isn't wholly independent. "}, "run_times": ["melt and quench of 2 cells with the learned potential PET-MAD, 64 runs (164 atoms): 2,916 to 4,838 s each on 4 vCPUs (AMD EPYC, Intel Xeon).", "r²SCAN relaxation in our DFT code, 128 runs (164 atoms): 154 to 1,115 s each on 16 vCPUs (AMD EPYC, Intel Xeon).", "HSE06 single point in our DFT code, 4 runs (164 atoms): 474 to 1,267 s each on 16 vCPUs (AMD EPYC, Intel Xeon)."]}